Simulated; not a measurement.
{"material": "In₂Se₃-up on BiI₃", "family": "stacked monolayers of unlike semiconductors", "design": {"first": "BiI3", "second": "In2Se3-up"}, "what": "The band offsets of one monolayer on another. The barrier for an electron is the second sheet's conduction edge less the first's, and for a hole the first's valence edge less the second's. Where a sheet's two faces are of different elements, the one named last faces the other sheet. A polar sheet's free structure may be given either way up. No sheet's stability was tested. Structures are Cartesian, in Å.", "method": "Each free sheet is relaxed in r²SCAN+rVV10 within its structure type, after a rough relaxation in PBEsol. Its band edges against the vacuum are HSE06's, with r²SCAN's shift by spin–orbit coupling. A slightly strained common cell, relaxed in r²SCAN+rVV10, adds the dipole that joining makes. It stands for a twisted or incommensurate stack, on which the spacing and binding depend. The sheets' mixing of states and screening of each other are left out, as are excitons, and an alloy is one ordered cell. All is in VASP, without spin polarisation.", "check_against_measurements": {"summary": "No barrier for electrons was scored against a measurement in this family. Five between dichalcogenides of Mo, W or Pt were missed by 0.07 eV on average (Baranowski 2017, Li 2021, Catanzaro 2023, Zhao 2024, Zhang 2025). The one that was found for another sheet, from MoS₂ into BN, is converted from two measurements for holes that disagree (Xing 2020, Huberich 2026), and the calculation is 1.3 eV under their mean. The barrier for holes failed its check, mostly through doubtful measurements that it missed by up to 2.8 eV, as from WSe₂ into SnS₂ (Zribi 2019). It was 0.4 to 0.5 eV too small into BN from three dichalcogenides (Ulstrup 2019, Sushko 2020, Magorrian 2022), and 0.4 too large from MoSe₂ into PbI₂ (Xiao 2020). From WS₂ into GaS it is 0.97 eV, against 0.58 for stoichiometric GaS and 0.92 for a sulphur-poor film (Lu 2021). The least change below is a guess from those misses. No binding energy was checked.", "properties": {"barrier for electrons": {"bar": "unchecked", "least_change_taken_as_resolved": "0.6 eV"}}, "failed": {"barrier for holes": "an error in a change of 1.12 eV, against a bar of 0.35 and 1.07 for predicting no change, mostly through three doubtful measurements among nine"}}, "caution": "Some of these results are doubtful; see the notes after them.", "first": {"name": "BiI3", "formula": "BiI3", "structure_type": "a honeycomb of octahedra, like BiI₃", "edges_against_the_facing_vacuum_eV": {"r2SCAN": {"valence": -6.757, "conduction": -3.831}, "HSE06": {"valence": -7.041, "conduction": -3.775}, "HSE06_with_spin_orbit_shift": {"valence": -6.792, "conduction": -4.628}}, "edges_in_this_cell's_zone": ["0.28 Å⁻¹ from Γ", "Γ"], "gap_eV": 2.164, "least_direct_gap_eV": 2.33, "vacuum_rise_from_far_to_facing_side_eV": -0.0, "before_relaxing": {"symbols": ["I", "I", "I", "Bi", "I", "I", "Bi", "I"], "cell": [[7.455266, 0.0, 0.0], [-3.727633, 6.45645, 0.0], [0.0, 0.0, 17.396724]], "positions": [[1.242544, 2.15215, 7.0], [2.485089, 0.0, 10.396724], [4.970178, -0.0, 7.0], [0.0, 4.3043, 8.698362], [2.485089, 4.3043, 10.396724], [-2.485089, 4.3043, 7.0], [3.727633, 2.15215, 8.698362], [-1.242544, 2.15215, 10.396724]]}, "relaxed": {"symbols": ["I", "I", "I", "Bi", "I", "I", "Bi", "I"], "cell": [[7.569155, 0.0, 0.0], [-3.784578, 6.555081, 0.0], [0.0, 0.0, 17.616638]], "positions": [[1.27976, 2.216609, 7.0], [2.559519, 0.0, 10.616638], [5.009636, 0.0, 7.0], [0.0, 4.370054, 8.808319], [2.504818, 4.338472, 10.616638], [-2.504818, 4.338472, 7.0], [3.784578, 2.185027, 8.808319], [-1.27976, 2.216609, 10.616638]]}}, "second": {"name": "In2Se3-up", "formula": "In2Se3", "structure_type": "the polar α form, whose octahedral In is nearer the other sheet for up, and whose tetrahedral In for down", "edges_against_the_facing_vacuum_eV": {"r2SCAN": {"valence": -6.705, "conduction": -5.499}, "HSE06": {"valence": -6.989, "conduction": -5.432}, "HSE06_with_spin_orbit_shift": {"valence": -6.934, "conduction": -5.43}}, "edges_in_this_cell's_zone": ["Γ", "Γ"], "gap_eV": 1.504, "least_direct_gap_eV": 1.504, "vacuum_rise_from_far_to_facing_side_eV": 1.433, "before_relaxing": {"symbols": ["Se", "In", "Se", "In", "Se"], "cell": [[4.0348, 0.0, 0.0], [-2.0174, 3.494239, 0.0], [0.0, 0.0, 20.217328]], "positions": [[0.0, 0.0, 7.0], [0.0, 2.329493, 8.199109], [0.0, 2.329493, 10.819109], [2.0174, 1.164746, 12.018218], [0.0, 0.0, 13.217328]]}, "relaxed": {"symbols": ["Se", "In", "Se", "In", "Se"], "cell": [[4.032916, 0.0, 0.0], [-2.016458, 3.492607, 0.0], [0.0, 0.0, 20.744168]], "positions": [[0.0, 0.0, 7.0], [-0.0, 2.328405, 8.237844], [-0.0, 2.328405, 10.748834], [2.016458, 1.164202, 12.42927], [0.0, 0.0, 13.744168]]}}, "alignment": "type II, with electrons in In₂Se₃-up and holes in BiI₃, 1.45 eV apart", "barriers_from_first_into_second_eV": {"electron": -0.711, "hole": 0.052}, "stack": {"principal_strains": [[-0.0195, -0.0195], [0.0207, 0.0207]], "spacing_A": 3.594, "rigid_binding_meV_per_A2": 10.63, "rise_of_second_sheet_by_the_dipole_eV": 0.091, "before_relaxing": {"symbols": ["I", "I", "I", "Bi", "I", "I", "Bi", "I", "I", "I", "I", "Bi", "I", "I", "Bi", "I", "I", "I", "I", "Bi", "I", "I", "Bi", "I", "I", "I", "I", "Bi", "I", "I", "Bi", "I", "Se", "In", "Se", "In", "Se", "Se", "In", "Se", "In", "Se", "Se", "In", "Se", "In", "Se", "Se", "In", "Se", "In", "Se", "Se", "In", "Se", "In", "Se", "Se", "In", "Se", "In", "Se", "Se", "In", "Se", "In", "Se", "Se", "In", "Se", "In", "Se", "Se", "In", "Se", "In", "Se", "Se", "In", "Se", "In", "Se", "Se", "In", "Se", "In", "Se", "Se", "In", "Se", "In", "Se", "Se", "In", "Se", "In", "Se"], "cell": [[14.842603, 0.0, 0.0], [-7.421303, 12.854072, 0.0], [0.0, 0.0, 27.834806]], "positions": [[1.254761, 2.17331, 7.0], [2.509522, 0.0, 10.616638], [4.911779, 0.0, 7.0], [-0.0, 4.284691, 8.808319], [2.455889, 4.253726, 10.616638], [-2.45589, 4.253726, 7.0], [3.710651, 2.142345, 8.808319], [-1.254762, 2.17331, 10.616638], [-2.45589, 8.600346, 7.0], [-1.201129, 6.427036, 10.616638], [1.201128, 6.427036, 7.0], [-3.710652, 10.711727, 8.808319], [-1.254762, 10.680761, 10.616638], [-6.166542, 10.680761, 7.0], [-1e-06, 8.569381, 8.808319], [-4.965413, 8.600346, 10.616638], [8.676063, 2.17331, 7.0], [9.930824, 0.0, 10.616638], [12.333081, 0.0, 7.0], [7.421301, 4.284691, 8.808319], [9.877191, 4.253726, 10.616638], [4.965412, 4.253726, 7.0], [11.131953, 2.142345, 8.808319], [6.16654, 2.17331, 10.616638], [4.965411, 8.600346, 7.0], [6.220172, 6.427036, 10.616638], [8.622429, 6.427036, 7.0], [3.71065, 10.711727, 8.808319], [6.166539, 10.680761, 10.616638], [1.25476, 10.680761, 7.0], [7.421301, 8.569381, 8.808319], [2.455888, 8.600346, 10.616638], [12.298256, 3.136324, 20.834806], [10.585648, 1.488366, 19.596962], [10.585648, 1.488366, 17.085972], [10.014779, 3.795508, 15.405536], [12.298256, 3.136324, 14.090638], [9.443909, 6.102649, 20.834806], [7.731301, 4.45469, 19.596962], [7.731301, 4.45469, 17.085972], [7.160432, 6.761832, 15.405536], [9.443909, 6.102649, 14.090638], [8.302171, 2.14755, 20.834806], [6.589563, 0.499591, 19.596962], [6.589563, 0.499591, 17.085972], [6.018693, 2.806733, 15.405536], [8.302171, 2.14755, 14.090638], [6.589562, 9.068973, 20.834806], [4.876954, 7.421015, 19.596962], [4.876954, 7.421015, 17.085972], [4.306084, 9.728156, 15.405536], [6.589562, 9.068973, 14.090638], [5.447823, 5.113874, 20.834806], [3.735215, 3.465916, 19.596962], [3.735215, 3.465916, 17.085972], [3.164346, 5.773057, 15.405536], [5.447823, 5.113874, 14.090638], [4.306085, 1.158775, 20.834806], [-4.827826, 12.364888, 19.596962], [-4.827826, 12.364888, 17.085972], [2.022608, 1.817958, 15.405536], [4.306085, 1.158775, 14.090638], [3.735214, 12.035297, 20.834806], [2.022606, 10.387339, 19.596962], [2.022606, 10.387339, 17.085972], [1.451737, 12.694481, 15.405536], [3.735214, 12.035297, 14.090638], [2.593476, 8.080198, 20.834806], [0.880868, 6.43224, 19.596962], [0.880868, 6.43224, 17.085972], [0.309999, 8.739381, 15.405536], [2.593476, 8.080198, 14.090638], [1.451738, 4.125099, 20.834806], [-0.26087, 2.477141, 19.596962], [-0.26087, 2.477141, 17.085972], [-0.831739, 4.784282, 15.405536], [1.451738, 4.125099, 14.090638], [0.31, 0.17, 20.834806], [6.018692, 11.376114, 19.596962], [6.018692, 11.376114, 17.085972], [12.869126, 0.829183, 15.405536], [0.31, 0.17, 14.090638], [-0.260871, 11.046522, 20.834806], [-1.973479, 9.398564, 19.596962], [-1.973479, 9.398564, 17.085972], [-2.544348, 11.705706, 15.405536], [-0.260871, 11.046522, 14.090638], [-1.402609, 7.091423, 20.834806], [11.727386, 5.443465, 19.596962], [11.727386, 5.443465, 17.085972], [-3.686086, 7.750607, 15.405536], [-1.402609, 7.091423, 14.090638], [-4.256956, 10.057748, 20.834806], [8.873039, 8.409789, 19.596962], [8.873039, 8.409789, 17.085972], [8.30217, 10.716931, 15.405536], [-4.256956, 10.057748, 14.090638]]}, "relaxed": {"symbols": ["I", "I", "I", "Bi", "I", "I", "Bi", "I", "I", "I", "I", "Bi", "I", "I", "Bi", "I", "I", "I", "I", "Bi", "I", "I", "Bi", "I", "I", "I", "I", "Bi", "I", "I", "Bi", "I", "Se", "In", "Se", "In", "Se", "Se", "In", "Se", "In", "Se", "Se", "In", "Se", "In", "Se", "Se", "In", "Se", "In", "Se", "Se", "In", "Se", "In", "Se", "Se", "In", "Se", "In", "Se", "Se", "In", "Se", "In", "Se", "Se", "In", "Se", "In", "Se", "Se", "In", "Se", "In", "Se", "Se", "In", "Se", "In", "Se", "Se", "In", "Se", "In", "Se", "Se", "In", "Se", "In", "Se", "Se", "In", "Se", "In", "Se"], "cell": [[14.842603, 0.0, 0.0], [-7.421303, 12.854072, 0.0], [0.0, 0.0, 27.947257]], "positions": [[1.245655, 2.13974, 7.0], [2.478374, -0.005547, 10.708958], [4.944973, -0.005912, 7.005526], [-9.5e-05, 4.280854, 8.84575], [2.491726, 4.281786, 10.673652], [-2.47021, 4.281325, 7.005559], [3.710724, 2.139202, 8.856121], [13.616985, 2.139116, 10.692546], [-2.476648, 8.572207, 7.001041], [-1.224194, 6.410637, 10.671539], [1.23419, 6.427399, 7.00141], [-3.713678, 10.711984, 8.853771], [-1.25588, 10.698327, 10.690359], [8.657031, 10.708987, 7.001015], [-0.001587, 8.571483, 8.836042], [9.88357, 8.564169, 10.699304], [8.660218, 2.149094, 7.008301], [9.886058, 0.010509, 10.688762], [12.365516, 0.004737, 7.000853], [7.42186, 4.282992, 8.860503], [9.895803, 4.273762, 10.711262], [4.953619, 4.279584, 7.008024], [11.13202, 2.142287, 8.859199], [6.180484, 2.153179, 10.713134], [4.947095, 8.574776, 7.006356], [6.198764, 6.438226, 10.70574], [8.652194, 6.427593, 7.007943], [3.713333, 10.716753, 8.848406], [6.174064, 10.718997, 10.699127], [1.235773, 10.70976, 7.001176], [7.42286, 8.57024, 8.857272], [2.466709, 8.586842, 10.670092], [12.298605, 3.136652, 20.945738], [10.587392, 1.487654, 19.751945], [10.585017, 1.487966, 17.231321], [10.011527, 3.798727, 15.562204], [12.287447, 3.14248, 14.284105], [9.442823, 6.101966, 20.944068], [7.730312, 4.45335, 19.749496], [7.731628, 4.454651, 17.226357], [7.15952, 6.758077, 15.561479], [9.442914, 6.108911, 14.274918], [8.302618, 2.14701, 20.944567], [6.58976, 0.498913, 19.747957], [6.588173, 0.499444, 17.227492], [6.019724, 2.802154, 15.558595], [8.306029, 2.146314, 14.273819], [6.591578, 9.069319, 20.946425], [4.877812, 7.421294, 19.752523], [4.881037, 7.4222, 17.234051], [4.31309, 9.727356, 15.572084], [6.5934, 9.057557, 14.281367], [5.447643, 5.112476, 20.94594], [3.733091, 3.465874, 19.751578], [3.735416, 3.463311, 17.231536], [3.165381, 5.765164, 15.58493], [5.439635, 5.104937, 14.283855], [4.306053, 1.158015, 20.944363], [-4.829215, 12.365283, 19.749778], [-4.830708, 12.36593, 17.228778], [2.023356, 1.814951, 15.56307], [4.306399, 1.160351, 14.276718], [3.737638, 12.034417, 20.945422], [2.023973, 10.386602, 19.751788], [2.02357, 10.388068, 17.234421], [1.458251, 12.700113, 15.568673], [3.74599, 12.025295, 14.288556], [2.594514, 8.079685, 20.947065], [0.880536, 6.434054, 19.752097], [0.879954, 6.432378, 17.235653], [0.309566, 8.743646, 15.582437], [2.596429, 8.065637, 14.312996], [1.450154, 4.124942, 20.945894], [-0.260919, 2.476168, 19.750513], [-0.261084, 2.4738, 17.230548], [-0.83941, 4.783854, 15.575649], [1.434486, 4.12662, 14.301284], [0.310376, 0.169727, 20.945923], [6.021529, 11.376394, 19.749324], [6.022177, 11.375716, 17.228527], [12.871052, 0.83097, 15.566738], [0.306287, 0.170617, 14.271201], [-0.260281, 11.047991, 20.945511], [-1.973127, 9.398902, 19.753116], [-1.975459, 9.401257, 17.235017], [-2.543735, 11.709189, 15.570328], [-0.245489, 11.052363, 14.295589], [-1.403597, 7.091464, 20.947257], [-3.115069, 5.444016, 19.750471], [-3.115958, 5.441907, 17.231167], [-3.695186, 7.755345, 15.575209], [-1.409989, 7.106578, 14.308869], [-4.25742, 10.058937, 20.946376], [8.874483, 8.409837, 19.750694], [8.873009, 8.410838, 17.230151], [8.300927, 10.717703, 15.559981], [-4.250544, 10.069513, 14.283804]]}}, "notes_on_the_results": {"known_limit": "In In₂Se₃'s name, up and down say only which of its faces meets the other sheet: the one nearer its octahedral In for up, and the one nearer its tetrahedral In for down. So one word means opposite directions of polarisation in the first sheet and in the second, and a stack of one of each has both sheets polarised the same way.", "warnings": ["One barrier is too near zero for this method to settle the type of alignment."]}, "run_times": ["r²SCAN+rVV10 relaxation of a free sheet in VASP, on 5×5 k-points (8 atoms): 1,596 s on 16 vCPUs (Intel Xeon).", "r²SCAN and HSE06 bands of a free sheet in VASP, on 6×6 k-points (8 atoms): 216 s on 60 vCPUs (AMD EPYC).", "r²SCAN bands of a free sheet with spin–orbit coupling in VASP, on 6×6 k-points (8 atoms): 369 s on 60 vCPUs (Intel Xeon).", "r²SCAN+rVV10 relaxation of a free sheet in VASP, on 8×8 k-points (5 atoms): 721 s on 16 vCPUs (AMD EPYC).", "r²SCAN and HSE06 bands of a free sheet in VASP, on 12×12 k-points (5 atoms): 525 s on 16 vCPUs (Intel Xeon).", "r²SCAN bands of a free sheet with spin–orbit coupling in VASP, on 24×24 k-points (5 atoms): 746 s on 16 vCPUs (AMD EPYC).", "r²SCAN+rVV10 search for the stack's spacing in VASP, on 2×2 k-points (97 atoms): 2,518 s on 60 vCPUs (AMD EPYC).", "r²SCAN+rVV10 relaxation of the stack in VASP, on 2×2 k-points (97 atoms): 5,583 s on 60 vCPUs (Intel Xeon).", "r²SCAN+rVV10 energy and dipole of the stack in VASP, on 2×2 k-points (97 atoms): 4,506 s on 60 vCPUs (Intel Xeon).", "r²SCAN+rVV10 energy and dipole of the stack's lower sheet in VASP, on 2×2 k-points (32 atoms): 471 s on 60 vCPUs (Intel Xeon).", "r²SCAN+rVV10 energy and dipole of the stack's upper sheet in VASP, on 2×2 k-points (65 atoms): 802 s on 60 vCPUs (Intel Xeon)."]}